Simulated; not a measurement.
{"formula": "Sc2Ni3Zn4", "space_group": "Fmmm", "property": "electric field gradients and quadrupole couplings", "method": {"name": "r²SCAN", "program": "our DFT code", "known_error": "In our tests on 74 crystals, 83 quadrupole couplings of various elements lay typically 10% from the measured ones, and within 25% four times in five, though small ones can be far off."}, "notes": ["The gradients are for atoms at rest. Vzz is the tensor's principal value of largest size. A coupling is the size of eQVzz/h, for the isotope's tabulated quadrupole moment Q (Stone, IAEA, INDC(NDS)-0833, 2021). A site's number counts its element's sites in the structure's order."], "caution": "Some of these results are doubtful; see the notes after them.", "values": {"sites": {"Sc": {"Vzz_1e21_V_per_m2": 0.99, "asymmetry": 0.16, "Vzz_axis": "along c (towards a neighbouring Sc)", "isotope": "45Sc", "quadrupole_coupling_size_MHz": 5.28, "highest_NQR_line_MHz": 1.13}, "Ni1": {"Vzz_1e21_V_per_m2": -2.57, "asymmetry": 0.67, "isotope": "61Ni", "quadrupole_coupling_size_MHz": 10.1, "highest_NQR_line_MHz": 5.4}, "Ni2": {"Vzz_1e21_V_per_m2": -2.09, "asymmetry": 0.43, "isotope": "61Ni", "quadrupole_coupling_size_MHz": 8.19, "highest_NQR_line_MHz": 4.22}, "Zn": {"Vzz_1e21_V_per_m2": 3.51, "asymmetry": 0.91, "isotope": "67Zn", "quadrupole_coupling_size_MHz": 10.4, "highest_NQR_line_MHz": 2.78}}}, "structure": {"cell": {"a": 4.857, "b": 8.494, "c": 12.458}, "sites": [["Sc", "8i", 0, 0, 0.3831], ["Ni", "4a", 0, 0, 0], ["Ni", "8e", 0.25, 0.25, 0], ["Zn", "16m", 0, 0.1619, 0.1662]], "relaxed_in": "r²SCAN", "starting_structure": "a guess, made by putting other elements into another crystal's structure, and relaxing or resizing it with learned potentials"}, "ground_state": {"method": "r²SCAN", "program": "our DFT code", "energy_above_hull_meV_per_atom": 15, "magnetic_order": "none"}, "notes_on_the_results": {"notes": ["The gradient at Ni1 and Ni2 is less sure than the known error says. In our repeats of gradients over 0.3 × 10²¹ V/m² that passed our other checks, our DFT code's and VASP's sizes differed by over a quarter at 17 of 48 sites of Ni and 12 of 44 of Ir, against 4% of all others.", "At Ni1, Ni2 and Zn, a coarser mesh of k-points may change the gradient by up to a quarter, or by 0.04 × 10²¹ V/m² where it is small.", "Where the asymmetry is near 1, Vzz's sign and axis say little."]}, "run_times": {"this_property": ["Our DFT code, r²SCAN single point with electric field gradients, 2 runs (9 atoms): 17 s (1,500 k-points) and 27 s (3,888 k-points) on 16 vCPUs (AMD EPYC)."]}}